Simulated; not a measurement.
{"formula": "AgInO(SeO4)", "space_group": "C2/c", "property": "spin–orbit splittings at the band edges", "method": {"name": "r²SCAN with spin–orbit coupling", "program": "dft", "known_error": "In our tests on 11 semiconductors with no atom heavier than tellurium, r²SCAN's split-off energies were typically 5% under the measured ones (in Carrier and Wei, arXiv:cond-mat/0403409), while its gaps are usually too narrow, and its spin splittings have had only one test against measurement (Sakano et al., arXiv:1205.3005)."}, "notes": ["The bands, and so the gap, were made self-consistent with spin–orbit coupling, with no atom moved.", "The crystal has an inversion, which with time reversal keeps every level twofold, so no band's spins are split.", "Coordinates of k are in the reciprocal axes of the conventional cell.", "The remaining notes are on the crystal's structure and ground state.", "r²SCAN puts Cu's and Ag's filled d levels too high, so such a compound's gap is typically 0.8 to 1.5 eV too narrow, and can close."], "structure": {"cell": {"a": 7.292, "b": 9.23, "c": 7.339, "beta": 114.29}, "sites": [["Ag", "4e", 0, 0.3261, 0.25], ["In", "4a", 0, 0, 0], ["Se", "4e", 0, 0.6719, 0.25], ["O", "4e", 0, 0.0844, 0.25], ["O", "8f", 0.1031, 0.2256, 0.6331], ["O", "8f", 0.1683, 0.436, 0.9147]], "relaxed_in": "r²SCAN", "starting_structure": "a calculated one from the Alexandria database"}, "values": {"r²SCAN_gap_without_the_coupling_eV": 1.09, "r²SCAN_gap_with_the_coupling_eV": 1.05, "valence_top_at": "zone-boundary point k = (0, 1, 0)", "conduction_bottom_at": "Γ", "valence_spin_splitting_meV": 0, "valence_spin_splitting_coefficient_α_eV_Å": 0, "conduction_spin_splitting_meV": 0, "conduction_spin_splitting_coefficient_α_eV_Å": 0}, "ground_state": {"method": "r²SCAN", "program": "dft", "energy_above_hull_meV_per_atom": 47, "magnetic_order": "none"}, "notes_on_the_results": {"notes": ["Without the coupling, neither edge is a threefold level that lies clear of the other bands, so no split-off energy is given."]}, "run_times": {"this_property": ["r²SCAN+SOC single point with band energies (16 atoms, 45 k-points, with a search for the band edges over many further k-points): 30 s on 16 vCPUs (AMD EPYC)."]}}